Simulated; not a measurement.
{"formula": "La3Pt2Ga4", "space_group": "C2/m", "property": "plasma frequency and Fermi velocity", "method": {"name": "r²SCAN", "program": "The DFT code and BoltzTraP2 26.3.1", "known_error": "In our tests on 28 metals, its plasma frequencies missed the measured ones by 13% in the median and were mostly too high, most of all in the magnets Fe and FeSn, at 1.7 and 2.6 times the measured."}, "notes": ["BoltzTraP2 interpolated the bands from 2186 irreducible k-points. The sums over the Fermi surface are at 300 K, without spin–orbit coupling. The plasma frequency is Drude's, unscreened. All electrons are taken to have one mean free path λ, which isn't calculated. Correlations that make electrons heavier are left out."], "structure": {"cell": {"a": 11.17, "b": 4.314, "c": 9.165, "beta": 110.35}, "sites": [["La", "2a", 0, 0, 0], ["La", "4i", 0.3893, 0, 0.3114], ["Pt", "4i", 0.3357, 0, 0.699], ["Ga", "4i", 0.1399, 0, 0.431], ["Ga", "4i", 0.2726, 0, 0.9383]], "relaxed_in": "r²SCAN", "starting_structure": "a calculated one from the Alexandria database"}, "values": {"plasma_frequency_eV": 3.07, "rms_fermi_velocity_1e5_m_per_s": 3.52, "resistivity_times_mean_free_path_1e-16_ohm_m2": 20.6, "lowest_plasma_frequency_eV": 2.05, "highest_plasma_frequency_eV": 4.03, "resistivity_times_mean_free_path_along_best_axis_1e-16_ohm_m2": 12.8, "resistivity_times_mean_free_path_along_worst_axis_1e-16_ohm_m2": 37.0}, "ground_state": {"method": "r²SCAN", "program": "dft", "energy_above_hull_meV_per_atom": 73, "magnetic_order": "none"}, "notes_on_the_results": {"notes": ["The plasma frequency is 4.03 eV along b, 2.78 at 10° from a and 2.05 at 10° from the normal to the ab plane, with a root mean square of 3.07. On their own k-mesh, these sums have 0.67 states per eV and atom at the Fermi level.", "The resistivity times λ is 12.8 × 10⁻¹⁶ Ω m² along b, 24.9 at 8° from a and 37.0 at 8° from the normal to the ab plane, with a harmonic mean of 20.6.", "The remaining notes are on the crystal's structure and ground state.", "Another structure of this formula, one from Alexandria in space group C2/m too but with its atoms arranged differently, lies 62 meV per atom below the crystal."]}, "run_times": {"this_property": ["r²SCAN single point with band energies, 8 runs (9 atoms, 240 k-points): from 14 s (bands at 128 k-points) to 44 s (bands at 1,093 k-points) on 16 vCPUs, summing to 3.4 min.", "BoltzTraP2, band interpolation and Boltzmann transport, 4 runs (9 atoms, 6 bands): from 3 s (128 irreducible k-points) to 20 s (2,186 irreducible k-points) on 4 vCPUs (AMD EPYC), summing to 31 s.", "Together these used 56 vCPU-minutes."]}}